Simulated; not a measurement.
{"formula": "C8H6Br2Cl2CuN4", "space_group": "P2_1/c", "property": "electric field gradients and quadrupole couplings", "method": {"name": "r²SCAN+rVV10", "program": "dft", "known_error": "In our tests on 74 crystals, none a known magnet or with a U, 83 quadrupole couplings lay typically 10% from the measured ones, but small ones can be far off, and in four salts with nearly degenerate d orbitals Fe's Mössbauer splittings were mostly 1.6 to 3 times too large."}, "notes": ["The gradients are for atoms at rest. Vzz is the tensor's principal value of largest size. A coupling is the size of eQVzz/h, for the isotope's tabulated quadrupole moment Q (Stone, IAEA, INDC(NDS)-0833, 2021). A site's number counts its element's sites in the structure's order.", "The gradients are those of the magnetic state, whose order, uneven filling of the orbitals or slight distortion can give a site a gradient or an asymmetry that the structure's symmetry forbids. Where it makes a site's atoms differ, the largest is given. An NQR line leaves out the hyperfine field of that order, which would split it.", "Our tests had no ²H, and no ¹⁴N in a molecule. Where water or a CH₃, NH₃ or NH₄ group turns, a measured coupling is an average, and can be far smaller.", "The remaining notes are on the crystal's structure and ground state.", "r²SCAN binds monovalent Cu in halides too weakly against divalent Cu and the metal, by 0.3 to 0.5 eV for each Cu atom in our tests against measurement. So it makes the real CuCl, CuBr and CuI unstable, and halides with less Cu too stable.", "Without a U, the gap in r²SCAN+rVV10 of a compound with moments on an open d shell can be several times too narrow.", "r²SCAN+rVV10 can choose the wrong magnetic order, or give one to a crystal that really has none."], "caution": "Some of these results are doubtful; see the notes after them.", "structure": {"cell": {"a": 3.821, "b": 9.99, "c": 15.998, "beta": 97.86}, "sites": [["Cu", "2a", 0, 0, 0], ["C", "4e", 0.0057, 0.1236, 0.8322], ["C", "4e", 0.0133, 0.7279, 0.7257], ["C", "4e", 0.14, 0.7296, 0.0674], ["C", "4e", 0.1698, 0.6294, 0.1285], ["N", "4e", 0.0523, 0.6468, 0.5883], ["N", "4e", 0.1009, 0.6479, 0.206], ["H", "4e", 0.0434, 0.2114, 0.7105], ["H", "4e", 0.0695, 0.0225, 0.8152], ["H", "4e", 0.1867, 0.7117, 0.0032], ["Br", "4e", 0.435, 0.1324, 0.0882], ["Cl", "4e", 0.3026, 0.029, 0.6023]], "relaxed_in": "r²SCAN+rVV10", "starting_structure": "a measured one from the Crystallography Open Database"}, "values": {"sites": {"Cu": {"Vzz_1e21_V_per_m2": -9.83, "asymmetry": 0.06, "Vzz_axis": "at 90° to its shortest bond (to N)", "isotope": "63Cu", "quadrupole_coupling_size_MHz": 52.3, "highest_NQR_line_MHz": 26.1}, "C1": {"Vzz_1e21_V_per_m2": -3.32, "asymmetry": 0.92}, "C2": {"Vzz_1e21_V_per_m2": 3.17, "asymmetry": 0.8}, "C3": {"Vzz_1e21_V_per_m2": -2.73, "asymmetry": 0.99}, "C4": {"Vzz_1e21_V_per_m2": -2.56, "asymmetry": 0.29}, "N1": {"Vzz_1e21_V_per_m2": -6.31, "asymmetry": 0.44, "isotope": "14N", "quadrupole_coupling_size_MHz": 3.12, "highest_NQR_line_MHz": 2.68}, "N2": {"Vzz_1e21_V_per_m2": -10.4, "asymmetry": 0.39, "isotope": "14N", "quadrupole_coupling_size_MHz": 5.14, "highest_NQR_line_MHz": 4.36}, "H1": {"Vzz_1e21_V_per_m2": 2.75, "asymmetry": 0.06, "isotope": "2H", "quadrupole_coupling_size_MHz": 0.19, "highest_NQR_line_MHz": 0.146}, "H2": {"Vzz_1e21_V_per_m2": 2.67, "asymmetry": 0.08, "isotope": "2H", "quadrupole_coupling_size_MHz": 0.184, "highest_NQR_line_MHz": 0.142}, "H3": {"Vzz_1e21_V_per_m2": 2.76, "asymmetry": 0.09, "isotope": "2H", "quadrupole_coupling_size_MHz": 0.191, "highest_NQR_line_MHz": 0.147}, "Br": {"Vzz_1e21_V_per_m2": 26.1, "asymmetry": 0.39, "isotope": "79Br", "quadrupole_coupling_size_MHz": 195, "highest_NQR_line_MHz": 99.8}, "Cl": {"Vzz_1e21_V_per_m2": 35.2, "asymmetry": 0.16, "isotope": "35Cl", "quadrupole_coupling_size_MHz": 69.4, "highest_NQR_line_MHz": 34.9}}}, "ground_state": {"method": "r²SCAN+rVV10", "program": "dft", "energy_above_hull_meV_per_atom": 286, "magnetic_order": "antiferromagnetic"}, "notes_on_the_results": {"notes": ["Among the atoms of Cu, Vzz lies along 2 different directions.", "By Löwdin's projections, Cu's d orbitals hold 9.42 electrons, and dxy + dx²−y² − (dxz + dyz)/2 − dz² is −0.50, with z along the axis of Vzz. These counts move charge from anions to cations, so they compare only between sites with like neighbours, and to about 0.03 electron. A positive imbalance makes Vzz more positive, but uneven p orbitals, which aren't counted, often outweigh it.", "Where the asymmetry is near 1, Vzz's sign and axis say little."]}, "run_times": {"this_property": ["r²SCAN+rVV10 single point with electric field gradients (92 atoms, 36 k-points, spin-polarised): 2.6 min on 16 vCPUs (AMD EPYC).", "r²SCAN+rVV10 single point (92 atoms, 36 k-points, spin-polarised): 3.0 min on 16 vCPUs (AMD EPYC).", "Together these used 90 vCPU-minutes."]}}